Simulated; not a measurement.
{"molecule": "Ru(C6H6)2", "what": "The cross section and rate for the ionisation of bis(benzene)ruthenium by electrons, with its polarisability, in the gas", "formula": "C12H12Ru", "ligands": {"C6H6": "benzene"}, "about": "Each species is calculated as one molecule in vacuum, in its lowest form found. Molecules are chosen to fill series, and some have never been made.", "series": ["The ions of M(C6H6)2, in the gas", "The ions of Ru(C6H6)L (L neutral), in the gas", "The ions of RuL2 (L neutral), in the gas"], "method": {"structure": "The lowest form found of the neutral, a singlet, from starts that the learned potential OrbMol-v2 proposed. It was relaxed in ωB97X-D3(BJ), in PySCF.", "cross_section": "The binary-encounter-Bethe (BEB) model of Kim and Rudd (Phys. Rev. A 50, 3954), a formula with no fitted constant, on the binding and kinetic energies of Hartree–Fock orbitals from PySCF 2.15.1. Those are in def2-TZVP. The level with the largest share (94%) of the orbital that ωB97X-D3(BJ)'s ion lacks is moved to ωB97M-V's vertical ionisation energy, as is any that lies above that, and the others keep Hartree–Fock's energies, which are often too deep. The rates depend strongly on those levels, so they're rougher than the peak. It's the total over all the ions that a collision gives, but leaves out excitation followed by autoionisation. Orbitals of like energies are listed together. Atoms beyond Ne have that basis uncontracted, and SBKJC core potentials, after Huo and Kim (Chem. Phys. Lett. 319, 576). Ionisation from those cores is left out.", "on_G₀W₀'s_levels": "The same sum, on ωB97X-D3(BJ)'s orbitals in that basis, with their binding energies from PySCF's G₀W₀ (density-fitted, by analytic continuation), and with no level moved. Each estimates a band of the photoelectron spectrum, without spin–orbit coupling, though beyond about 20 eV a real band often breaks up into satellites. Levels that DFT puts deeper than 40 eV only keep DFT's energies, and are marked so. A level's make-up is Löwdin's, in the free atoms' orbitals.", "dipole_and_polarisability": "ωB97M-V without its VV10 term, in PySCF, with all electrons in x2c-TZVPPall and diffuse functions. The polarisability is the electronic part alone, from the dipole in small static fields."}, "checks_against_measurements": ["On 1 measured peak cross section of a transition metal's compound, BEB on Hartree–Fock's levels is off by 0.30 Å² (2.0%), but that is too few to judge. BEB on G₀W₀'s levels is off by 9.7%.", "The rates, and the cross sections away from the peak, aren't checked.", "On 23 measured first photoelectron bands of transition metals' compounds (mostly closed shells), G₀W₀ is off by a mean of 0.25 eV (2.6%) and at most 0.7 eV, which passes the limit of 5% that was set beforehand. Their deeper levels aren't checked.", "On 16 measured polarisabilities (of hydrides, halides, three metallocenes and OsO4), ωB97M-V is off by a mean of 0.31 Å³ (3.6%), which passes the limit of 6% that was set beforehand, as do its trends. It had no case like this one, so this counts as unchecked."], "vertical_ionisation_energy_eV": {"ωB97M-V": 6.37, "PBE0-D3(BJ)": 6.33, "r²SCAN-D4": 6.34, "B2GP-PLYP-D3(BJ)": 6.62}, "Hartree–Fock_orbitals_[binding_eV,kinetic_eV,electrons]": [[6.5, 40.8, 2, "moved to the ionisation energy"], [8.9, 47.5, 2], [9.0, 57.8, 2], [9.2, 34.9, 2], [9.6, 42.2, 2], [9.8, 59.1, 2], [11.4, 34.5, 4], [12.0, 34.4, 2], [12.5, 35.8, 2], [13.3, 32.0, 2], [14.2, 36.9, 4], [14.4, 32.4, 2], [14.8, 27.5, 2], [15.1, 35.9, 2], [16.0, 30.6, 2], [17.0, 32.2, 6], [17.4, 38.9, 2], [18.2, 34.5, 2], [18.3, 25.9, 2], [20.2, 26.2, 2], [20.9, 36.8, 2], [21.7, 38.2, 2], [23.2, 38.7, 4], [26.0, 40.0, 2], [27.0, 42.4, 2], [28.5, 41.8, 4], [30.2, 38.7, 2], [32.1, 39.0, 2], [59.0, 59.5, 6], [86.4, 37.1, 2], [305.8, 435.9, 24]], "BEB_cross_section_Å²": {"8 eV": 0.534, "10 eV": 1.61, "12 eV": 3.5, "15 eV": 6.97, "20 eV": 13.3, "30 eV": 22.8, "50 eV": 30.8, "70 eV": 32.4, "100 eV": 31.5, "200 eV": 25.0, "500 eV": 14.7, "1000 eV": 8.92}, "its_peak": {"eV": 74, "Å²": 32.4}, "BEB_rate_coefficient_for_Maxwellian_electrons_m³_per_s": {"kT = 2 eV": {"value": 2.2e-15, "with_the_methods'_highest_and_lowest_ionisation_energies": [2e-15, 2.2e-15]}, "kT = 3 eV": {"value": 1.1e-14, "with_the_methods'_highest_and_lowest_ionisation_energies": [1.1e-14, 1.2e-14]}, "kT = 5 eV": {"value": 5.6e-14, "with_the_methods'_highest_and_lowest_ionisation_energies": [5.4e-14, 5.6e-14]}, "kT = 10 eV": {"value": 2.5e-13, "with_the_methods'_highest_and_lowest_ionisation_energies": [2.4e-13, 2.5e-13]}}, "on_G₀W₀'s_levels": {"G₀W₀_levels_[binding_eV,kinetic_eV,electrons,make-up]": [[6.4, 44.7, 2, "68% C 2p, 26% Ru 4d"], [7.2, 60.8, 2, "80% Ru 4d"], [7.7, 54.5, 4, "68% Ru 4d, 30% C 2p"], [9.1, 35.8, 4, "81% C 2p"], [10.8, 36.5, 4, "78% C 2p"], [11.0, 36.2, 2, "73% C 2p"], [11.6, 36.9, 2, "69% C 2p, 20% H 1s"], [12.2, 32.2, 2, "85% C 2p"], [12.7, 37.1, 4, "70% C 2p, 28% H 1s"], [13.2, 33.4, 2, "67% C 2p, 25% H 1s"], [13.4, 27.6, 2, "90% C 2p"], [13.5, 36.8, 2, "90% C 2p"], [14.5, 31.4, 2, "73% C 2p, 21% H 1s"], [15.2, 32.7, 4, "66% C 2p, 25% H 1s"], [15.2, 38.7, 2, "93% C 2p"], [15.6, 34.3, 2, "40% C 2p, 36% H 1s"], [16.2, 35.4, 2, "41% H 1s, 35% C 2p"], [16.6, 26.1, 2, "60% C 2p, 27% H 1s"], [17.9, 26.3, 2, "57% C 2p, 26% H 1s"], [18.4, 37.8, 2, "46% C 2p, 32% C 2s"], [18.9, 39.1, 2, "46% C 2p, 34% C 2s"], [20.0, 39.4, 4, "49% C 2p, 32% C 2s"], [22.2, 41.0, 2, "58% C 2s, 25% C 2p"], [23.0, 43.2, 2, "60% C 2s, 26% C 2p"], [24.1, 42.7, 4, "58% C 2s, 26% C 2p"], [25.5, 39.5, 2, "67% C 2s"], [26.9, 39.5, 2, "66% C 2s"], [52.2, 59.8, 6, "97% Ru 4p", "DFT's"], [75.7, 37.4, 2, "94% Ru 4s", "DFT's"], [279.8, 435.5, 24, "99% C 1s", "DFT's"]], "BEB_cross_section_Å²": {"8 eV": 0.74, "10 eV": 2.68, "12 eV": 5.14, "15 eV": 9.74, "20 eV": 17.6, "30 eV": 28.6, "50 eV": 37.0, "70 eV": 38.3, "100 eV": 36.9, "200 eV": 28.9, "500 eV": 16.8, "1000 eV": 10.2}, "its_peak": {"eV": 69, "Å²": 38.3}, "BEB_rate_coefficient_for_Maxwellian_electrons_m³_per_s": {"kT = 2 eV": 3.1e-15, "kT = 3 eV": 1.6e-14, "kT = 5 eV": 7.5e-14, "kT = 10 eV": 3.1e-13}, "agreement": "Its first level, at 6.40 eV, is within 1% of ωB97M-V's vertical ionisation energy without its spin–orbit shift. Its peak is 18% above that on Hartree–Fock's levels, and its rate at kT = 3 eV is 42% above theirs."}, "in_ωB97M-V": {"dipole_moment_D": 2.59, "mean_polarisability_Å³": 23.7}, "atoms_in_ωB97X-D3(BJ)_Å": "Ru 0.000 0.000 0.000; C -0.647 -2.599 1.348; C 0.129 -2.978 0.327; C 0.208 -1.985 -0.787; C -1.041 -1.379 -1.212; C -1.867 -0.977 -0.126; C -1.283 -1.258 1.173; H -0.894 -3.236 2.203; H 0.597 -3.963 0.243; H 0.951 -2.169 -1.572; H -1.301 -1.170 -2.253; H -2.805 -0.435 -0.274; H -1.795 -0.827 2.041; C 1.719 0.987 -0.904; C 2.079 0.619 0.433; C 1.261 1.020 1.505; C 0.081 1.789 1.242; C -0.230 2.221 -0.073; C 0.595 1.818 -1.155; H 2.314 0.617 -1.741; H 2.942 -0.024 0.609; H 1.483 0.688 2.520; H -0.590 2.037 2.066; H -1.128 2.815 -0.255; H 0.340 2.097 -2.179", "run_times": ["ωB97X-D3(BJ) relaxations of a neutral species, with its vibrations, and its single points in four functionals and with spin–orbit coupling, and its ions at that structure, its Hartree–Fock orbitals and its dipole in small fields, in PySCF (25 atoms): 3,182 s on 16 vCPUs (AMD EPYC).", "a repeat of a neutral's Hartree–Fock orbitals, in PySCF (25 atoms): 44 s on 16 vCPUs (AMD EPYC).", "ωB97X-D3(BJ) single points of a neutral and its cation, with the neutral's Hartree–Fock orbitals and G0W0 levels, in PySCF (25 atoms): 448 s on 16 vCPUs (Intel Xeon)."]}